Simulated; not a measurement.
{"formula": "Au5Zn", "space_group": "P4/mmm", "property": "orbital make-up of the electronic states", "method": {"name": "r²SCAN, with Löwdin's projections of the states", "program": "our DFT code", "known_error": "In our tests on 61 crystals, our DFT code and VASP agreed within 0.05 eV on a centre and 1 point on a share nine times in ten, but another choice of orbitals often changes a share by 10 to 60% of itself, and typically moves a centre by 0.1 eV, or by 0.3 for an early metal's d and 0.7 for a metal's p."}, "notes": ["Our DFT code projects the states on free atoms' orbitals, made orthogonal by Löwdin's method, and our own script averages over energy, so counts and shares are approximate.", "A shell's centre is the mean energy of the middle 80% of its filled states, over all its element's atoms, and its marks are the means around their 10% and 90% points. Its count includes its share of the bonds, so a formally empty shell has one too.", "In our tests against measurement (in arXiv:1505.05245 and arXiv:2007.11150), r²SCAN put the d states of Zn and Cd 1.6 to 3.2 eV too high.", "Energies are from the Fermi level, and states are counted down to −12 eV, or −17 for Zn 3d. A shell may have gaps between its marks, so its centre is a mean and needn't be a level. Weight in a distant band can pull a mark far out, and the centre too.", "Densities of states are of both spins, and are converged to about 5%, except beside narrow peaks and in dips. Those at the Fermi level are averaged over about 0.1 eV, so beside a steep edge they take in its tail.", "These states are calculated without spin–orbit coupling, which would split Au 5d."], "caution": "Some of these results are doubtful; see the notes after them.", "values": {"filled_shells": {"Au 5d": {"electrons_per_atom": 9.8, "centre_eV": -4.48, "lower_mark_eV": -6.5, "upper_mark_eV": -2.5}, "Zn 3d": {"electrons_per_atom": 10.0, "centre_eV": -7.93, "lower_mark_eV": -8.3, "upper_mark_eV": -6.8}}, "states_at_the_fermi_level_per_eV_per_atom": 0.26, "mean_states_per_eV_per_atom_in_ranges_from_the_fermi_level": {"−1.5 to 0 eV": 0.28, "−0.3 to 0 eV": 0.27, "0 to 0.3 eV": 0.27, "0 to 1.5 eV": 0.26}, "shares_at_the_fermi_level_percent": {"Au 5d": 25, "the rest": 75}, "states_at_the_fermi_level_per_eV_per_atom_of_its_element": {"Au 5d": 0.079, "Zn 3d": 0.006}}, "structure": {"cell": {"a": 2.935, "c": 11.788}, "sites": [["Au", "1a", 0, 0, 0], ["Au", "2g", 0, 0, 0.3515], ["Au", "2h", 0.5, 0.5, 0.1732], ["Zn", "1d", 0.5, 0.5, 0.5]], "relaxed_in": "r²SCAN", "starting_structure": "a calculated one from the Alexandria database"}, "ground_state": {"method": "r²SCAN", "program": "our DFT code", "energy_above_hull_meV_per_atom": 16, "magnetic_order": "none"}, "notes_on_the_results": {"notes": ["Within 1.5 eV of the Fermi level the density of states, per eV and atom and averaged over about 0.1 eV, is highest (0.30) at the lower end of that range. Within 1.5 eV of the Fermi level it is lowest (0.24) at +1.10 eV.", "The rest of the states lies in shells that aren't named, such as most elements' outer s, or in no orbital, as between the atoms. At the Fermi level it is so large that the named shells are a poor description. Most metals' empty p shells aren't projected on, so their neighbours' counts and shares take in part of that weight.", "The remaining notes are on the crystal's structure and ground state.", "Another structure of this formula, one from Alexandria in space group Cmmm, lies 6 meV per atom below the crystal."]}, "run_times": {"this_property": ["Our DFT code, r²SCAN single point with density of states (6 atoms, 432 k-points, 2,904-point k-mesh for the density of states): 33 s on 4 vCPUs (AMD EPYC)."]}}